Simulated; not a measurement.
{"formula": "Na2Cr2O7", "space_group": "P-1", "property": "phonon spectrum", "method": {"name": "harmonic phonons by finite displacements in r²SCAN", "program": "The DFT code for the forces and phonopy 4.13 for the interpolation, with our own scripts for the force constants and sums", "known_error": "In our tests of r²SCAN on insulators without moments, the highest optical frequency at Γ, without any longitudinal shift, was typically 1.3% from the measured one (91 crystals) and the entropy at 298 K 1.2% (62), with nine in ten within about 6 and 4%, but one soft polar mode was 30% too low."}, "notes": ["The force constants are from frozen waves at 8 distinct wavevectors, on a superlattice that is at least 13 Å across.", "The LO–TO splitting is from Born charges and ε∞ found by perturbation theory with r²SCAN.", "The optical frequencies at Γ are without the shift of the longitudinal modes.", "The sums over the modes are given whether or not the crystal survives to each temperature, and leave out anharmonicity and thermal expansion.", "An instability between the calculated wavevectors could be missed, as could a weak one to a uniform strain.", "The Debye temperature is that of a Debye spectrum with the same mean frequency, and can lie far from the usual one, which rests on the sound waves.", "The dispersion's lines are in the reciprocal axes of the conventional cell, and run from Γ up to the wave that doubles the primitive cell. A point with * is interpolated, which is least sure for the lowest branches, and can make a real mode imaginary. At ζ = 0 the longitudinal modes have their shift for that direction.", "Wavevectors q are in the reciprocal axes of the conventional cell.", "The remaining notes are on the crystal's structure and ground state.", "In a chromate or an alkali metal's vanadate, the gap in r²SCAN can be too wide, as four were by 15 to 23% in our tests."], "caution": "Some of these results are doubtful; see the notes after them.", "structure": {"cell": {"a": 6.95, "b": 6.969, "c": 7.322, "alpha": 62.74, "beta": 85.12, "gamma": 82.86}, "sites": [["Na", "2i", 0.128, 0.2312, 0.3317], ["Na", "2i", 0.3404, 0.3855, 0.7456], ["Cr", "2i", 0.156, 0.7489, 0.2434], ["Cr", "2i", 0.3666, 0.8709, 0.8033], ["O", "2i", 0.0021, 0.3905, 0.7779], ["O", "2i", 0.0618, 0.8926, 0.3542], ["O", "2i", 0.2457, 0.7144, 0.7612], ["O", "2i", 0.3325, 0.5828, 0.3727], ["O", "2i", 0.2468, 0.9244, 0.0008], ["O", "2i", 0.3714, 0.1049, 0.6076], ["O", "2i", 0.4176, 0.2416, 0.1229]], "relaxed_in": "r²SCAN", "starting_structure": "a calculated one from the Materials Project"}, "values": {"has_imaginary_modes": null, "highest_frequency_cm-1": 1050, "optical_frequencies_at_gamma_cm-1": [52, 56, 62, 68, 83, 84, 86, 87, 94, 98, 104, 109, 114, 118, 118, 131, 134, 149, 153, 169, 170, 181, 182, 187, 190, 221, 229, 248, 252, 254, 261, 266, 269, 338, 345, 368, 372, 375, 375, 382, 390, 398, 398, 399, 402, 413, 414, 570, 583, 814, 816, 950, 950, 968, 974, 979, 983, 991, 999, 1000, 1010, 1012, 1024], "highest_longitudinal_frequency_at_gamma_cm-1": 1047, "frequencies_at_zone_boundary_cm-1": {"q = (0, 0, 1/2)": [17, 47, 47, 55, 61, 62, 72, 79, 86, 89, 95, 96, 99, 100, 111, 116, 120, 125, 133, 134, 135, 148, 169, 172, 177, 180, 187, 189, 223, 226, 243, 246, 266, 266, 271, 274, 340, 349, 370, 371, 374, 380, 384, 385, 394, 397, 401, 403, 409, 417, 576, 581, 806, 885, 950, 952, 967, 974, 983, 985, 994, 1001, 1005, 1014, 1024, 1024], "q = (0, 1/2, 1/2)": [35, 41, 56, 67, 70, 77, 81, 84, 87, 93, 95, 101, 105, 110, 118, 119, 125, 130, 134, 135, 142, 147, 153, 167, 171, 178, 193, 198, 218, 227, 243, 248, 252, 263, 274, 275, 340, 346, 372, 376, 378, 378, 384, 386, 390, 398, 402, 402, 411, 412, 576, 581, 824, 834, 950, 951, 973, 975, 981, 984, 988, 992, 1009, 1010, 1029, 1043], "q = (1/2, 1/2, 1/2)": [36, 50, 54, 60, 67, 68, 77, 87, 95, 96, 104, 105, 109, 110, 114, 124, 128, 133, 138, 146, 151, 155, 155, 161, 176, 179, 192, 195, 214, 215, 240, 251, 255, 263, 266, 271, 344, 345, 371, 377, 378, 381, 382, 390, 390, 396, 400, 405, 411, 414, 573, 581, 819, 841, 950, 951, 965, 970, 980, 981, 988, 991, 1001, 1012, 1035, 1050], "q = (1/2, 0, 0)": [37, 45, 49, 55, 61, 64, 81, 84, 85, 88, 90, 99, 99, 106, 115, 120, 126, 128, 135, 138, 148, 148, 171, 174, 180, 182, 192, 196, 200, 215, 243, 251, 255, 264, 270, 274, 343, 343, 370, 372, 377, 378, 385, 386, 392, 397, 402, 404, 414, 414, 577, 577, 818, 829, 951, 952, 971, 972, 987, 991, 994, 994, 1006, 1006, 1034, 1040], "q = (1/2, 1/2, 0)": [37, 53, 55, 68, 72, 80, 87, 90, 90, 94, 96, 103, 103, 110, 113, 114, 125, 128, 135, 143, 151, 154, 160, 163, 170, 174, 192, 202, 207, 219, 246, 246, 261, 268, 270, 274, 341, 344, 371, 378, 378, 379, 384, 388, 395, 395, 398, 404, 413, 413, 576, 578, 816, 834, 950, 952, 967, 972, 978, 979, 988, 989, 998, 1027, 1033, 1045], "q = (0, 1/2, 0)": [40, 44, 46, 56, 63, 72, 83, 83, 89, 92, 92, 96, 103, 106, 109, 119, 121, 124, 129, 141, 148, 150, 160, 171, 184, 184, 187, 197, 222, 228, 246, 250, 254, 264, 269, 271, 340, 343, 372, 376, 377, 379, 382, 388, 393, 394, 399, 406, 411, 413, 573, 581, 816, 831, 949, 952, 974, 974, 984, 987, 987, 992, 1000, 1016, 1028, 1046], "q = (1/2, 0, 1/2)": [46, 50, 50, 54, 65, 68, 72, 75, 86, 87, 91, 101, 102, 110, 111, 120, 121, 130, 130, 135, 153, 156, 159, 166, 184, 187, 191, 194, 205, 218, 246, 249, 257, 265, 267, 270, 345, 345, 369, 376, 378, 379, 383, 384, 392, 393, 401, 405, 413, 415, 573, 580, 834, 844, 951, 952, 973, 973, 980, 981, 988, 996, 1009, 1020, 1022, 1037]}, "dispersion_cm-1": {"(ζ, 0, 0)": {"ζ = 0": [0, 0, 0, 53, 56, 63, 68, 83, 86, 86, 87, 96, 98, 104, 112, 116, 118, 118, 134, 137, 149, 153, 170, 176, 181, 187, 188, 190, 229, 236, 248, 253, 256, 261, 266, 269, 339, 345, 369, 372, 375, 377, 383, 390, 398, 398, 401, 402, 413, 414, 571, 583, 814, 832, 949, 953, 968, 974, 983, 991, 999, 1000, 1007, 1010, 1024, 1042], "ζ = 1/4*": [21, 26, 45, 56, 59, 66, 76, 78, 85, 89, 91, 95, 102, 106, 109, 116, 118, 126, 131, 141, 147, 151, 170, 177, 180, 184, 189, 191, 217, 229, 244, 253, 256, 263, 268, 271, 340, 345, 369, 373, 375, 379, 381, 390, 395, 398, 401, 404, 413, 415, 573, 581, 816, 831, 950, 953, 969, 974, 985, 991, 994, 998, 1006, 1008, 1029, 1042], "ζ = 1/2": [37, 45, 49, 55, 61, 64, 81, 84, 85, 88, 90, 99, 99, 106, 115, 120, 126, 128, 135, 138, 148, 148, 171, 174, 180, 182, 192, 196, 200, 215, 243, 251, 255, 264, 270, 274, 343, 343, 370, 372, 377, 378, 385, 386, 392, 397, 402, 404, 414, 414, 577, 577, 818, 829, 951, 952, 971, 972, 987, 991, 994, 994, 1006, 1006, 1034, 1040]}, "(0, ζ, 0)": {"ζ = 0": [0, 0, 0, 53, 56, 63, 68, 83, 85, 86, 87, 96, 98, 104, 110, 114, 118, 119, 134, 139, 150, 153, 170, 176, 181, 187, 190, 205, 229, 230, 248, 252, 255, 261, 266, 270, 339, 345, 368, 372, 375, 375, 383, 390, 398, 398, 400, 402, 414, 414, 571, 583, 814, 824, 949, 950, 968, 976, 981, 983, 999, 1000, 1010, 1010, 1024, 1044], "ζ = 1/4*": [13, 28, 46, 55, 60, 69, 74, 82, 87, 89, 92, 97, 100, 105, 109, 112, 117, 124, 128, 141, 150, 153, 164, 175, 178, 187, 190, 203, 226, 228, 247, 251, 254, 263, 267, 271, 339, 344, 370, 374, 376, 377, 383, 390, 396, 396, 398, 405, 412, 414, 572, 582, 815, 828, 949, 951, 970, 976, 982, 983, 992, 996, 1007, 1014, 1026, 1045], "ζ = 1/2": [40, 44, 46, 56, 63, 72, 83, 83, 89, 92, 92, 96, 103, 106, 109, 119, 121, 124, 129, 141, 148, 150, 160, 171, 184, 184, 187, 197, 222, 228, 246, 250, 254, 264, 269, 271, 340, 343, 372, 376, 377, 379, 382, 388, 393, 394, 399, 406, 411, 413, 573, 581, 816, 831, 949, 952, 974, 974, 984, 987, 987, 992, 1000, 1016, 1028, 1046]}, "(0, 0, ζ)": {"ζ = 0": [0, 0, 0, 52, 56, 63, 68, 83, 85, 86, 87, 98, 99, 104, 113, 114, 118, 118, 134, 136, 153, 158, 170, 175, 181, 187, 190, 193, 221, 229, 248, 252, 254, 261, 266, 269, 338, 345, 371, 372, 375, 377, 382, 390, 398, 398, 402, 403, 414, 414, 571, 583, 814, 885, 949, 951, 968, 974, 983, 990, 992, 999, 1009, 1010, 1024, 1024], "ζ = 1/4*": [16, 32, 41, 51, 55, 65, 72, 76, 84, 87, 91, 96, 101, 106, 109, 112, 117, 123, 131, 141, 145, 151, 167, 175, 180, 184, 188, 193, 223, 228, 244, 248, 257, 265, 269, 273, 339, 347, 371, 373, 374, 377, 383, 390, 395, 398, 400, 404, 410, 416, 573, 582, 810, 885, 950, 952, 968, 974, 982, 988, 994, 999, 1007, 1012, 1023, 1024], "ζ = 1/2": [17, 47, 47, 55, 61, 62, 72, 79, 86, 89, 95, 96, 99, 100, 111, 116, 120, 125, 133, 134, 135, 148, 169, 172, 177, 180, 187, 189, 223, 226, 243, 246, 266, 266, 271, 274, 340, 349, 370, 371, 374, 380, 384, 385, 394, 397, 401, 403, 409, 417, 576, 581, 806, 885, 950, 952, 967, 974, 983, 985, 994, 1001, 1005, 1014, 1024, 1024]}}, "density_of_states": {"bin_width_cm-1": 100, "percent_of_modes": [18, 24, 12, 16, 5, 3, 0, 0, 3, 12, 6]}, "mean_frequency_cm-1": 383, "mean_frequency_by_element_cm-1": {"Na": 156, "Cr": 433, "O": 433}, "debye_temperature_of_the_mean_frequency_K": 734, "widest_gap_cm-1": 223, "branch_groups": [{"branches": 36, "range_cm-1": [0, 276], "kinetic_energy_percent": {"O": 51, "Na": 33, "Cr": 16}}, {"branches": 2, "range_cm-1": [338, 349], "kinetic_energy_percent": {"O": 94}}, {"branches": 12, "range_cm-1": [368, 417], "kinetic_energy_percent": {"O": 85, "Cr": 15}}, {"branches": 2, "range_cm-1": [570, 583], "kinetic_energy_percent": {"O": 57, "Cr": 43}}, {"branches": 2, "range_cm-1": [806, 900], "kinetic_energy_percent": {"O": 78, "Cr": 21}}, {"branches": 2, "range_cm-1": [949, 958], "kinetic_energy_percent": {"O": 95}}, {"branches": 10, "range_cm-1": [965, 1050], "kinetic_energy_percent": {"O": 72, "Cr": 28}}], "zero_point_energy_meV_per_atom": 71.2, "vibrational_free_energy_meV_per_atom": {"50 K": 71, "100 K": 68, "200 K": 54, "298 K": 33, "600 K": -66, "1000 K": -252}, "vibrational_entropy_J_per_K_mol_atoms": {"50 K": 2.9, "100 K": 8.2, "200 K": 17.2, "298 K": 24.0, "600 K": 38.4, "1000 K": 50.3}, "isochoric_heat_capacity_J_per_K_mol_atoms": {"50 K": 5.1, "100 K": 10.2, "200 K": 15.6, "298 K": 18.5, "600 K": 22.5, "1000 K": 23.9}, "isochoric_specific_heat_at_298_K_J_per_g_K": 0.777, "mean_on_site_force_constant_N_per_m": {"Na": 38, "Cr": 995, "O": 283}, "rms_displacement_along_one_axis_at_298_K_Å": null, "rms_displacement_along_one_axis_at_0_K_Å": null, "rms_displacement_by_axis_at_298_K_Å": null}, "measured": ["Measured: standard entropy 277 J/(mol K) (298 K)."], "ground_state": {"method": "r²SCAN", "program": "dft", "energy_above_hull_meV_per_atom": 0, "magnetic_order": "none"}, "notes_on_the_results": {"notes": ["The zone's boundary is listed only where a wave doubles the cell. The softest mode there has 52% of its kinetic energy on O, 26% on Cr and 22% on Na. O moves furthest.", "A mode at Γ or on the zone's boundary is too soft, beside the calculation's noise, to be sure of its frequency or that it's real, so the displacements are unsettled and may be far off, and the sums at 50 to 200 K are less sure than the rest.", "The remaining notes are on the crystal's structure and ground state.", "The crystal's relaxation moved far from the starting structure."]}, "run_times": {"this_property": ["r²SCAN single point, 298 runs: from 7 s (22 atoms, 4×4×4 k-mesh) to 78 s (44 atoms, 32 k-points) on 16 vCPUs, summing to 2.0 h.", "r²SCAN DFPT permittivity and Born charges with their ground state (22 atoms, 60 k-points, further k-points of its own for the field's response): 15 s on 16 vCPUs (AMD EPYC).", "phonopy, phonon spectrum and thermal properties from given force constants (22 atoms): 25 s on 4 vCPUs (Intel Xeon).", "phonopy, phonon density of states from given force constants (22 atoms): 10 s on 4 vCPUs (Intel Xeon).", "phonopy, phonon dispersion from given force constants (22 atoms): 2 s on 4 vCPUs (Intel Xeon).", "Together these used 32 vCPU-hours."]}}